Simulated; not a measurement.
{"formula": "MgZnSi2P4", "space_group": "I-4", "property": "lattice thermal conductivity", "of": {"temperature_K": 300}, "method": {"name": "the phonons' Boltzmann equation with three-phonon, four-phonon and isotope scattering, and wave-like tunnelling between branches, on forces from r²SCAN", "program": "The DFT code, phono3py 4.13 and FourPhonon 1.3, with our own scripts for the force constants", "known_error": "In our test of r²SCAN near 300 K on 44 crystals that are bonded in three dimensions, it lay typically 13% above single crystals' measured values and 50% above polycrystals', and one in ten was off by a factor of 2."}, "notes": ["Mg and Zn are ordered here on sites with like surroundings, over which a real sample may mix them at random. The conductivity is the ordered model's. Scattering by disorder is left out, so the disordered alloy's may be several times lower, above all where it mixes unlike masses.", "The conductivity is a mean over directions, for the perfect lattice as it is at 0 K, whether or not that survives to this temperature.", "The force constants were fitted to the forces in 178 randomly displaced supercells, with Born charges found by perturbation theory with r²SCAN.", "The strongest bonds set the cubic forces' share, which says little of a loosely held atom.", "The carriers' medians are weighted by the heat that each mode carries, and that of the free path needn't be the product of the other two. These medians follow whichever modes still carry the heat, so more scattering can raise them.", "Branches are counted from the lowest at each wavevector.", "The phonons' mesh has 1,210 wavevectors, and a listed mode's share of the heat is that of all its equivalent wavevectors together. The modes nearest Γ also stand for the longer waves that the mesh misses, so their shares, and those of the lowest frequencies, depend on the mesh.", "Tunnelling between branches is in the conductivity, and is left out of the shares of the heat and of the medians.", "The grains' walls are taken to scatter every phonon. The values by axis within one grain have the bulk crystal's tunnelling.", "Wavevectors q are in the reciprocal axes of the conventional cell.", "The remaining notes are on the crystal's structure and ground state.", "The gap in r²SCAN is typically 20 to 30% too narrow, by our tests."], "values": {"conductivity_W_per_m_K": 19, "conductivity_by_axis_W_per_m_K": {"a": 19, "b": 19, "c": 20}, "isotopically_pure_conductivity_W_per_m_K": 20, "conductivity_in_100_nm_grains_W_per_m_K": 6.8, "conductivity_by_axis_within_one_100_nm_grain_W_per_m_K": {"a": 7.1, "b": 7.1, "c": 6.3}, "frequency_below_which_heat_is_carried_in_100_nm_grains_cm-1": {"50%": 85, "90%": 214}, "percent_of_heat_by_the_lowest_three_branches_in_100_nm_grains": 63, "lattice_thermal_diffusivity_mm2_per_s": 11, "isochoric_heat_capacity_MJ_per_m3_K": 1.73, "heat_carriers": {"median_free_path_nm": 330, "median_speed_km_per_s": 3.7, "median_lifetime_ps": 70, "percent_of_heat_capacity_that_carries_half_the_heat": 0.45}, "frequency_below_which_heat_is_carried_cm-1": {"50%": 54, "90%": 145}, "percent_of_heat_by_frequency_cm-1": {"0 to 40": 34, "40 to 60": 23, "60 to 80": 20, "80 to 100": 8, "100 to 120": 2, "120 to 140": 2, "140 to 160": 2, "160 to 180": 2, "180 to 200": 2, "over 200": 5}, "percent_of_heat_by_branch": {"1": 34, "2": 33, "3": 19, "4": 1, "5": 2, "6": 2, "7 to 24": 9}, "modes_that_carry_the_most_heat": [{"branch": 2, "at": "q = (1/11, 0, 0)", "equivalent_wavevectors": 4, "frequency_cm-1": 26, "speed_km_per_s": 4.5, "lifetime_ps": 340, "percent_of_heat": 5.2}, {"branch": 3, "at": "q = (1/11, 0, 0)", "equivalent_wavevectors": 4, "frequency_cm-1": 38, "speed_km_per_s": 6.7, "lifetime_ps": 140, "percent_of_heat": 4.9}, {"branch": 3, "at": "q = (1/11, 0, 1/5)", "equivalent_wavevectors": 8, "frequency_cm-1": 61, "speed_km_per_s": 6.7, "lifetime_ps": 65, "percent_of_heat": 4.2}, {"branch": 1, "at": "q = (1/11, 0, 1/5)", "equivalent_wavevectors": 8, "frequency_cm-1": 27, "speed_km_per_s": 3.1, "lifetime_ps": 270, "percent_of_heat": 3.8}, {"branch": 2, "at": "q = (1/11, 0, 1/5)", "equivalent_wavevectors": 8, "frequency_cm-1": 39, "speed_km_per_s": 4.4, "lifetime_ps": 110, "percent_of_heat": 3.1}, {"branch": 2, "at": "q = (1/11, 1/11, 1/5)", "equivalent_wavevectors": 8, "frequency_cm-1": 39, "speed_km_per_s": 3.6, "lifetime_ps": 170, "percent_of_heat": 2.8}, {"branch": 1, "at": "q = (1/11, 1/11, 0)", "equivalent_wavevectors": 4, "frequency_cm-1": 27, "speed_km_per_s": 3.4, "lifetime_ps": 350, "percent_of_heat": 2.8}, {"branch": 1, "at": "q = (0, 0, 1/5)", "equivalent_wavevectors": 2, "frequency_cm-1": 29, "speed_km_per_s": 4.3, "lifetime_ps": 280, "percent_of_heat": 2.5}], "heat_capacity_weighted_anharmonic_linewidth_percent_of_frequency": 0.7, "cubic_forces_at_classical_thermal_displacements_percent_of_harmonic": 16, "four_phonon_percent_of_heat_carrying_phonons_scattering": 6, "tunnelling_percent_of_conductivity": 1}, "structure": {"cell": {"a": 5.525, "c": 10.435}, "sites": [["Mg", "2a", 0, 0, 0], ["Zn", "2c", 0, 0.5, 0.25], ["Si", "2b", 0, 0, 0.5], ["Si", "2d", 0, 0.5, 0.75], ["P", "8g", 0.2201, 0.2413, 0.6289]], "relaxed_in": "r²SCAN", "starting_structure": "a calculated one from the Open Quantum Materials Database"}, "ground_state": {"method": "r²SCAN", "program": "dft", "energy_above_hull_meV_per_atom": 16, "magnetic_order": "none"}, "notes_on_the_results": {"notes": ["The conductivity would be 6% higher without four-phonon scattering, and 1% lower in the relaxation-time approximation.", "Our own correction for the longest sound waves, which phono3py's mesh samples poorly, gives 17% of the conductivity.", "By the fitted force constants, the lowest optical mode at Γ is 114 cm⁻¹, moving the atoms mostly perpendicular to c, with 41% of its kinetic energy on Zn, 34% on P and 18% on Mg; and the lowest mode of the waves that double the cell, at q = (1/2, 1/2, 0), is 87 cm⁻¹, moving the atoms mostly perpendicular to c, with 62% of its kinetic energy on Zn and 28% on P.", "A separate calculation of its harmonic spectrum, by frozen waves, found no imaginary mode at its own wavevectors."]}, "run_times": {"this_property": ["Drawing of randomly displaced supercells: 1 s on 4 vCPUs (AMD EPYC).", "r²SCAN single point, 76 runs: from 5 s (40 atoms, 9 k-points) to 19 s (40 atoms, 24 k-points) on 16 vCPUs, summing to 12 min.", "r²SCAN single point, 106 runs: from 9 s (24 atoms, 12 k-points) to 36 s (32 atoms, 12 k-points) on 4 vCPUs (AMD EPYC), summing to 31 min.", "r²SCAN DFPT permittivity and Born charges with their ground state (8 atoms, 5×5×5 k-mesh, further k-points of its own for the field's response): 15 s on 16 vCPUs (AMD EPYC).", "phono3py and FourPhonon, phonon Boltzmann transport with three-phonon scattering and randomly sampled four-phonon processes, after a fit of force constants to given forces (8 atoms, 1,210 three-phonon q-points): 2.1 min on 16 vCPUs (Intel Xeon).", "Together these used 6.0 vCPU-hours."]}}